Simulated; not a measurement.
{"formula": "Zn3AsBr3", "space_group": "Pm", "property": "spin–orbit splittings at the band edges", "method": {"name": "r²SCAN with spin–orbit coupling", "program": "dft", "known_error": "In our tests on 11 semiconductors with no atom heavier than tellurium, r²SCAN's split-off energies were typically 5% under the measured ones (in Carrier and Wei, arXiv:cond-mat/0403409), while its gaps are usually too narrow, and its spin splittings have had only one test against measurement (Sakano et al., arXiv:1205.3005)."}, "notes": ["The bands, and so the gap, were made self-consistent with spin–orbit coupling, with no atom moved.", "The remaining notes are on the crystal's structure and ground state.", "The gap in r²SCAN+rVV10 is typically 20 to 30% too narrow, by our tests."], "values": {"r²SCAN_gap_without_the_coupling_eV": 1.66, "r²SCAN_gap_with_the_coupling_eV": 1.65, "valence_top_at": "Γ", "conduction_bottom_at": "Γ", "valence_spin_splitting_meV": 0, "valence_spin_splitting_coefficient_α_eV_Å": 0.14, "conduction_spin_splitting_meV": 0, "conduction_spin_splitting_coefficient_α_eV_Å": 0.06}, "structure": {"cell": {"a": 6.62, "b": 4.078, "c": 6.912, "beta": 89.69}, "sites": [["Zn", "1a", 0, 0, 0], ["Zn", "1a", 0.495, 0, 0.7299], ["Zn", "1b", 0.0364, 0.5, 0.5564], ["As", "1a", 0.1425, 0, 0.6887], ["Br", "1a", 0.637, 0, 0.0534], ["Br", "1b", 0.1207, 0.5, 0.1933], ["Br", "1b", 0.6453, 0.5, 0.5515]], "relaxed_in": "r²SCAN+rVV10", "starting_structure": "a calculated one, made by putting other elements into a structure from the Materials Project or the Crystallography Open Database and relaxing it with the learned potential PET-OMat"}, "ground_state": {"method": "r²SCAN+rVV10", "program": "dft", "energy_above_hull_meV_per_atom": 0, "magnetic_order": "none"}, "notes_on_the_results": {"notes": ["Without the coupling, neither edge is a threefold level that lies clear of the other bands, so no split-off energy is given.", "Spins at the valence edge: the band's two branches lie within 1 meV of each other. Near Γ they part by 2αk, with a linear coefficient α of 0.14 eV Å along [0 1 0] and next to nothing across it. The spins keep mostly to one axis, roughly along [2 0 −1]. Their component along it makes up 100% of their squared length, with each direction of k weighted by its splitting squared. Rashba's pattern makes up 55% of the spins' squared length, with the same weights.", "Spins at the conduction edge: the band's two branches lie within 1 meV of each other. Near Γ they part by 2αk, with a linear coefficient α of 0.06 eV Å along [0 1 0], under 0.05 along [1 0 3], and next to nothing at right angles to both. The spins mix Rashba's pattern with Dresselhaus's. Their component along any one axis makes up at most 68% of their squared length, with each direction of k weighted by its splitting squared. Rashba's pattern makes up 80% of the spins' squared length, with the same weights."]}, "run_times": {"this_property": ["r²SCAN single point, 2 runs (7 atoms): 8 s (48 k-points) and 25 s (192 k-points) on 4 vCPUs (Intel Xeon).", "r²SCAN single point with band energies, 2 runs (7 atoms, 48 k-points): 13 s (bands at 11 k-points) and 18 s (bands at 124 k-points) on 4 vCPUs (Intel Xeon).", "r²SCAN+SOC single point with band energies (7 atoms, 48 k-points, with a search for the band edges over many further k-points): 38 s on 16 vCPUs (Intel Xeon).", "Together these used 14 vCPU-minutes."]}}